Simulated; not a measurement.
{"formula": "RbSr2PuO5", "space_group": "Immm", "property": "magnetic ground state among collinear orders", "method": {"name": "r²SCAN", "program": "dft", "known_error": "On compounds of Ce, Yb and the actinides in our tests, it told rightly whether a magnet has a net moment or is an antiferromagnet in 29 of 41, and gave moments to 30 of 43 that have no magnetic order."}, "notes": ["The moments are spins alone, and a site's is that within a sphere whose radius is about 0.4 of its atom's shortest bond.", "A label such as O2 counts that element's sites, in the structure's order.", "The values with spin–orbit coupling rest on a further run, with no atom moved and the spins started along c. All the others leave it out. A small change in an actinide's spin doesn't show that the coupling matters little.", "A partly filled 5f shell has several states in r²SCAN, and a calculation can end in one that is up to 0.1 eV per atom above the lowest, with another gap and another ranking of the magnetic orders.", "The moments on plutonium are the spins alone, without the orbital moment, which opposes the spin and is usually as large or larger. The real moments on plutonium, and their order, may be quite different, or they may vanish.", "r²SCAN puts the filled 5f levels of plutonium too high and the empty ones too low, so the real gap may be much wider than r²SCAN's, as it was by 1.5 to 2 eV in our tests of three dioxides."], "caution": "Some of these results are doubtful; see the notes after them.", "structure": {"cell": {"a": 4.321, "b": 6.339, "c": 11.705}, "sites": [["Rb", "2a", 0, 0, 0], ["Sr", "4j", 0.5, 0, 0.2775], ["Pu", "2c", 0.5, 0.5, 0], ["O", "2d", 0.5, 0, 0.5], ["O", "8l", 0, 0.2203, 0.3635]], "relaxed_in": "r²SCAN", "starting_structure": "a calculated one from the Alexandria database"}, "values": {"magnetic_order": "antiferromagnetic", "kind_of_order_is_decided_in_this_method": false, "net_moment_μB_per_formula_unit": 0.0, "site_moments_μB": {"Pu": [2.74, -2.74], "O2": [0.05, -0.05]}, "with_spin_orbit": {"sizes_of_spin_moments_μB": {"Pu": 2.53}}, "without_it_on_the_same_k_points": {"sizes_of_spin_moments_μB": {"Pu": 2.74}}, "list_of_orders_from_another_structure_or_filling": [{"order": "the ground state's order (spins opposed in none of the Pu–Pu pairs at 4.36 Å, all at 6.33 Å and half at 6.97 Å)", "energy_meV_per_magnetic_atom": -91}, {"order": "spins opposed in all of the Pu–Pu pairs at 4.36 Å, none at 6.33 Å and half at 6.97 Å", "energy_meV_per_magnetic_atom": -36}, {"order": "spins opposed in all of the Pu–Pu pairs at 4.36 Å, all at 6.33 Å and half at 6.97 Å", "energy_meV_per_magnetic_atom": -12.9}, {"order": "spins opposed in none of the Pu–Pu pairs at 4.36 Å, none at 6.33 Å and all at 6.97 Å", "energy_meV_per_magnetic_atom": -0.5}, {"order": "parallel spins", "energy_meV_per_magnetic_atom": 0}]}, "ground_state": {"method": "r²SCAN", "program": "dft", "energy_above_hull_meV_per_atom": 17}, "notes_on_the_results": {"notes": ["A run with spin–orbit coupling can settle in several states, so it was started both afresh and from the saved density of a run without the coupling. The start from the density gives the values with the coupling, since it ended 84 meV per Pu atom below the fresh start, which had a gap of 0.84 eV. These starts can't rule out a still lower state. Each run that read the density was on the DFT code, and its time includes a repeat of the run that saved it.", "By their coarse meshes of k-points, the list's energies can be several meV off.", "The magnetic order is undecided, since the lowest states are too close to rank with confidence. One of them has a net moment of 3.0 μB per formula unit, and the values are for another. Spins are parallel out to 4.32 Å, and opposed in all of the Pu–Pu pairs at 6.34 Å and in half at 7.00 Å. The spins form alternating (011) layers, 5.6 Å apart. The pairs that O bridges at over 140° are Pu–O–Pu at 4.32 Å (180°), all parallel.", "This is the lowest state found from six collinear starts. The list's distances and energies, per Pu, are from rougher runs with fewer k-points, on the structure to which parallel spins first relaxed. With the two compared states relaxed and with the full k-points, this state lies 0.2 meV per Pu below parallel spins. The list leaves out the state without moments, which lies at +1500.", "Parallel spins gain 104 meV per Pu by a distortion that changes the crystal's symmetry, to which an opposed order led, and the comparison allows for that. Much of that gain may come from another filling of the f orbitals, and not from the atoms' moves.", "In its magnetic order, a distortion strains the crystal by up to 0.6% and shifts atoms by up to 0.05 Å, which is averaged out in the structure that is given. Before that averaging, Pu has 6 O (2 at 2.11, 2 at 2.14 and 2 at 2.16 Å).", "The list is from before parallel spins gained 104 meV per Pu, so its differences hold much of that gain, and aren't couplings of the spins."]}}